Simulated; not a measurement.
{"formula": "K2LiMnCl6", "space_group": "P-3m1", "property": "electric field gradients and quadrupole couplings", "method": {"name": "r²SCAN+U+rVV10 (U = 1.7 eV on Mn)", "program": "dft", "known_error": "In our tests on 74 crystals, none a known magnet or with a U, 83 quadrupole couplings lay typically 10% from the measured ones, but small ones can be far off, and in four salts with nearly degenerate d orbitals Fe's Mössbauer splittings were mostly 1.6 to 3 times too large."}, "notes": ["The gradients are for atoms at rest. Vzz is the tensor's principal value of largest size. A coupling is the size of eQVzz/h, for the isotope's tabulated quadrupole moment Q (Stone, IAEA, INDC(NDS)-0833, 2021).", "The gradients are those of the magnetic state, whose order, uneven filling of the orbitals or slight distortion can give a site a gradient or an asymmetry that the structure's symmetry forbids. Where it makes a site's atoms differ, the largest is given. An NQR line leaves out the hyperfine field of that order, which would split it.", "The remaining notes are on the crystal's structure and ground state.", "r²SCAN+U+rVV10 can choose the wrong magnetic order, or give one to a crystal that really has none."], "caution": "Some of these results are doubtful; see the notes after them.", "structure": {"cell": {"a": 6.769, "c": 5.953}, "sites": [["K", "2d", "1/3", "2/3", 0.2749], ["Li", "1a", 0, 0, 0], ["Mn", "1b", 0, 0, 0.5], ["Cl", "6i", 0.1654, 0.8346, 0.7369]], "relaxed_in": "r²SCAN+U+rVV10 (U = 1.7 eV on Mn)", "starting_structure": "a calculated one, made by putting other elements into a structure from the Materials Project or the Crystallography Open Database and relaxing it with the learned potential PET-OMat"}, "values": {"sites": {"K": {"Vzz_1e21_V_per_m2": 0.68, "asymmetry": 0.0, "isotope": "39K", "quadrupole_coupling_size_MHz": 0.99, "highest_NQR_line_MHz": 0.495}, "Li": {"Vzz_1e21_V_per_m2": 0.05, "asymmetry": 0.0, "isotope": "7Li", "quadrupole_coupling_size_MHz": 0.047, "highest_NQR_line_MHz": 0.023}, "Mn": {"Vzz_1e21_V_per_m2": -0.22, "asymmetry": 0.0, "isotope": "55Mn", "quadrupole_coupling_size_MHz": 1.73, "highest_NQR_line_MHz": 0.518}, "Cl": {"Vzz_1e21_V_per_m2": 11.6, "asymmetry": 0.15, "Vzz_axis": "towards a neighbouring Mn", "isotope": "35Cl", "quadrupole_coupling_size_MHz": 22.9, "highest_NQR_line_MHz": 11.5}}}, "ground_state": {"method": "r²SCAN+U+rVV10", "program": "dft", "energy_above_hull_meV_per_atom": 27, "magnetic_order": "ferromagnetic", "kind_of_order_is_decided_in_this_method": false}, "notes_on_the_results": {"notes": ["Among the atoms of Cl, Vzz lies along 3 different directions.", "By Löwdin's projections, Cl's p orbital along the axis of Vzz holds 1.74 electrons, and the two across it 1.94 each on average. These counts move charge from anions to cations, so they compare only between sites with like neighbours, and to about 0.03 electron. In our tests an imbalance of under 0.2 electron followed the gradient poorly.", "At K, Li and Mn, a coarser mesh of k-points may change the gradient by up to a quarter, or by 0.04 × 10²¹ V/m² where it is small.", "The remaining notes are on the crystal's structure and ground state.", "The magnetic order is undecided, since the lowest states are too close to rank with confidence.", "The Mn ions lie on a symmetry axis and, by a rough count from the net moment, may have their d level partly filled. Uniform strains that split it led to no clearly lower state, but no run started from a Jahn–Teller distortion that alternates from ion to ion. So r²SCAN+U+rVV10 could have missed a gap that needs such a distortion, or an order of the orbitals or charges.", "The electrons with a U may settle in several states, and this is the lowest that a search found in this cell.", "The crystal comes out as a metal with its U, which suits insulators: a U favours moments, and an order of charges or orbitals that would open a gap can be missed."]}, "run_times": {"this_property": ["r²SCAN+U+rVV10 single point with electric field gradients, 2 runs (10 atoms, spin-polarised): 42 s (900 k-points) and 58 s (2,058 k-points) on 16 vCPUs (Intel Xeon).", "r²SCAN+U+rVV10 single point (10 atoms, 486 k-points, spin-polarised): 20 s on 16 vCPUs (AMD EPYC).", "Together these used 32 vCPU-minutes."]}}